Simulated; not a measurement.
{"reaction": "WO(NMe2)4 → WO(NMe2)3 + NMe2", "what": "Loss of NMe2 from tetrakis(dimethylamido)oxotungsten as a radical, in the gas", "ligands": {"NMe2": "dimethylamido"}, "about": "Each species is calculated as one uncharged molecule in vacuum, in its lowest form found, whatever its form in a real solid, liquid or vapour. Molecules are chosen to fill series, and some have never been made.", "series": ["Loss of X from W(O)X4 as a radical, in the gas"], "method": {"program": "The DFT code, in Gaussian basis sets, with all electrons and scalar relativity (X2C).", "structures": "Shapes, conformers and spins were searched with the learned potential OrbMol-v2. The lowest few of each spin were then relaxed in PBE0-D3(BJ), which also gave the harmonic vibrations. That used x2c-TZVPPall on C and H, and the energies' basis on other atoms.", "energies": "Single points on those structures, each with a search for lower electronic states, in x2c-TZVPPall (quadruple zeta from K on) with added diffuse functions, and with no counterpoise correction. Open shells are unrestricted, and so is a singlet where that lowers it. Each species has the spin that is lowest in ωB97M-V, which is the main method. ωB97M(2) is a double hybrid. Its second-order term can fail badly for a partly filled d shell, above all in the first row.", "CCSD(T)": "On restricted Hartree–Fock orbitals, in x2c-TZVPPall, plus MP2's change on going to x2c-QZVPPall with added diffuse functions. Hf to Hg instead have cc-pwCVTZ-PP and cc-pwCVQZ-PP, with core potentials. The valence is correlated, with any shells just under it, and the rest is frozen. It isn't extrapolated to a complete basis.", "thermal_terms": "An ideal gas at 1 bar, of rigid rotors with PBE0-D3(BJ)'s unscaled harmonic vibrations. The entropy of modes under about 100 cm⁻¹ is damped by Grimme's formula. Only one conformer counts, so entropies and free energies of floppy molecules are rough. All the methods share these terms, and the spin–orbit shift.", "charges_and_bond_orders": "Intrinsic charges and spin populations come from the DFT code's own form of intrinsic atomic orbitals, and bond orders are Wiberg–Mayer indices in similar orbitals.", "spin_orbit_coupling": "Its shift is that of self-consistent two-component PBE0, in a triple-zeta basis with spin–orbit core potentials on heavy atoms. A light degenerate radical has its first-order lowering instead, and a free F, Cl or Br atom has its hydride's shift plus that lowering (an atom's from the DFT code's built-in PBE atom)."}, "check_against_measurements": "This reaction counts as unchecked, as the check had too few cases like it. On 30 measured transition metals' bond enthalpies (nearly all to F, Cl or methyl, and none of them to Zr or Hf), ωB97M-V is off by a mean of 18 kJ/mol (4.8%), and passes the marks that were set beforehand.", "check_of_the_search": "Of 139 random reactions that were searched again, with 2.5 times the effort and other random starts, 0 of 263 species and 2 of 32 saddles came out over 4 kJ/mol lower. The largest fall in a barrier was 41 kJ/mol (13%). The reaction enthalpies moved by a mean of 0.1 kJ/mol (0.04%). That leaves out 1 whose repeat hadn't ended.", "doubts": ["Some of these results are doubtful; see the notes after them."], "products_less_reactants": {"enthalpy_at_298_K_kJ_per_mol": {"ωB97M-V": 197.2, "PBE0-D3(BJ)": 203.0, "r²SCAN-D4": 214.2, "ωB97M(2)": 229.8, "CCSD(T)": 229.2}, "agreement": "The 5 values agree on its sign. They span 33 kJ/mol, or 17% of ωB97M-V's.", "its_parts_kJ_per_mol": {"ωB97M-V electronic energy": 210.6, "spin–orbit shift": -0.9, "PBE0-D3(BJ) zero-point energy": -16.3, "heating to 298 K": 3.7}, "PBE0-D3(BJ)_entropy_at_298_K_J_per_mol_K": 206, "ωB97M-V_Gibbs_energy_at_1_bar_kJ_per_mol": {"298 K": 136, "500 K": 94, "700 K": 54}, "D3(BJ)_dispersion's_part_of_PBE0's_value_kJ_per_mol": 30.3}, "the_broken_bond_in_PBE0-D3(BJ)": {"ligand": "NMe2", "distances_Å": {"W–N": 2.017}, "bond_order": 0.84, "relaxed_force_constant_N_per_m": 290, "ligand's_intrinsic_charge_e": -0.28, "ligand's_Bader_charge_e": -0.45, "electronic_energy_to_part_the_unrelaxed_fragments_kJ_per_mol": 334, "their_relaxation_afterwards_kJ_per_mol": {"the rest": -117, "the ligand": -1}}, "ceilings_on_the_rate": {"method": "A rough ceiling, as no path was searched: the equilibrium constant, times the rate at which the two products would rejoin if every collision of hard spheres 5 Å across did so, and at most kT/h. A barrier to rejoining, a change of spin or the need to line up makes the real rate lower, perhaps by powers of ten. It's the forward rate alone, in the high-pressure limit, so a small molecule at a reactor's pressure can be far slower, and a surface far faster. The rates aren't checked against measurements, and an error of 10 kJ/mol changes one 8-fold at 300 °C. The methods share their entropies, whose error can be tenfold too, and isn't in the spread.", "200 °C": {"log10_of_the_rate_per_s": {"ωB97M-V": -1.2, "PBE0-D3(BJ)": -1.9, "r²SCAN-D4": -3.1, "ωB97M(2)": -4.8, "CCSD(T)": -4.8}, "spread_across_methods_in_powers_of_ten": 3.6, "in_ωB97M-V": {"set_by": "the products' parting", "ΔH_kJ_per_mol": 196, "log10_of_the_prefactor_of_exp(−ΔH/RT)_per_s": 20.4}}, "300 °C": {"log10_of_the_rate_per_s": {"ωB97M-V": 2.5, "PBE0-D3(BJ)": 2.0, "r²SCAN-D4": 0.9, "ωB97M(2)": -0.5, "CCSD(T)": -0.4}, "spread_across_methods_in_powers_of_ten": 3.0, "in_ωB97M-V": {"set_by": "the products' parting", "ΔH_kJ_per_mol": 195, "log10_of_the_prefactor_of_exp(−ΔH/RT)_per_s": 20.3}}, "400 °C": {"log10_of_the_rate_per_s": {"ωB97M-V": 5.1, "PBE0-D3(BJ)": 4.6, "r²SCAN-D4": 3.8, "ωB97M(2)": 2.6, "CCSD(T)": 2.6}, "spread_across_methods_in_powers_of_ten": 2.5, "in_ωB97M-V": {"set_by": "the products' parting", "ΔH_kJ_per_mol": 194, "log10_of_the_prefactor_of_exp(−ΔH/RT)_per_s": 20.1}}}, "species": [{"species": "WO(NMe2)4", "name": "tetrakis(dimethylamido)oxotungsten", "formula": "C8H24N4OW", "spin": "singlet", "starts_relaxed": {"by the learned potential": 32, "by DFT, until clearly higher": 1}, "in_PBE0-D3(BJ)": {"bonds_to_the_centre": [{"ligand": "O", "count": 1, "distances_Å": {"W–O": 1.709}, "bond_order": 1.76, "relaxed_force_constant_N_per_m": 793, "ligand's_intrinsic_charge_e": -0.61}, {"ligand": "NMe2", "count": 2, "distances_Å": {"W–N": 2.017}, "bond_order": 0.84, "relaxed_force_constant_N_per_m": 290, "ligand's_intrinsic_charge_e": -0.28}, {"ligand": "NMe2", "count": 2, "distances_Å": {"W–N": 1.969}, "bond_order": 0.9, "relaxed_force_constant_N_per_m": 302, "ligand's_intrinsic_charge_e": -0.25}], "angles_degrees": {"N–W–N": [89, 90, 91, 117, 178], "N–W–O": [88, 93, 115, 128]}, "centre's_charge_e": {"intrinsic": 1.7, "Bader": 2.76}, "dipole_moment_D": 3.13, "highest_filled_level_eV": -5.7, "orbital_gap_eV": 4.48, "zero_point_energy_kJ_per_mol": 871.3, "entropy_at_298_K_J_per_mol_K": 620, "strongest_harmonic_infrared_bands_[cm⁻¹,km/mol]": [[971, 210], [995, 408], [2976, 338], [2985, 159], [2994, 189]], "atoms_Å": "W 0.000 0.000 0.000; O -1.704 -0.126 -0.019; C -1.033 -2.803 -0.825; N 0.072 -1.886 -0.710; C 1.305 -2.531 -1.078; H -1.967 -2.300 -0.586; H -0.915 -3.666 -0.151; H -1.097 -3.211 -1.844; H 1.253 -2.942 -2.096; H 2.144 -1.840 -1.028; H 1.531 -3.374 -0.407; C 2.594 0.793 -1.318; N 1.181 0.560 -1.472; C 0.743 0.588 -2.842; H 2.893 1.770 -1.722; H 2.883 0.767 -0.265; H 3.183 0.031 -1.848; H 0.942 1.562 -3.306; H -0.329 0.397 -2.909; H 1.259 -0.178 -3.438; C 0.803 3.030 0.302; N -0.032 1.912 0.639; C -0.969 2.280 1.677; H 1.354 2.842 -0.615; H 1.528 3.272 1.097; H 0.194 3.932 0.154; H -1.665 1.467 1.878; H -1.551 3.160 1.373; H -0.458 2.538 2.615; C 1.528 0.288 2.617; N 0.870 -0.588 1.670; C 0.653 -1.885 2.276; H 2.468 -0.170 2.948; H 0.914 0.455 3.512; H 1.756 1.254 2.173; H -0.018 -1.811 3.142; H 0.215 -2.579 1.565; H 1.603 -2.300 2.635"}}, {"species": "WO(NMe2)3", "name": "tris(dimethylamido)oxotungsten", "formula": "C6H18N3OW", "spin": "doublet", "⟨S²⟩_in_ωB97M-V": 0.753, "starts_relaxed": {"by the learned potential": 32, "by DFT, until clearly higher": 1}, "in_PBE0-D3(BJ)": {"bonds_to_the_centre": [{"ligand": "O", "count": 1, "distances_Å": {"W–O": 1.718}, "bond_order": 1.75, "relaxed_force_constant_N_per_m": 797, "ligand's_intrinsic_charge_e": -0.69}, {"ligand": "NMe2", "count": 3, "distances_Å": {"W–N": 1.952}, "bond_order": 0.93, "relaxed_force_constant_N_per_m": 366, "ligand's_intrinsic_charge_e": -0.28}], "angles_degrees": {"N–W–N": [105, 111], "N–W–O": [109, 113]}, "centre's_charge_e": {"intrinsic": 1.52, "Bader": 2.44}, "centre's_intrinsic_spin_population": 0.88, "dipole_moment_D": 3.48, "highest_filled_level_eV": -4.41, "orbital_gap_eV": 3.49, "zero_point_energy_kJ_per_mol": 652.3, "entropy_at_298_K_J_per_mol_K": 546, "strongest_harmonic_infrared_bands_[cm⁻¹,km/mol]": [[557, 71], [959, 210], [991, 362], [2986, 611], [3028, 208]], "atoms_Å": "W 0.000 0.000 0.000; O -0.770 1.052 1.118; C -0.502 1.875 -2.270; N 0.353 0.845 -1.724; C 1.413 0.472 -2.630; H 0.077 2.775 -2.513; H -0.996 1.540 -3.192; H -1.272 2.158 -1.551; H 2.050 1.335 -2.871; H 2.044 -0.300 -2.189; H 1.013 0.085 -3.577; C 2.893 0.416 0.614; N 1.759 -0.483 0.685; C 1.937 -1.465 1.735; H 3.815 -0.141 0.405; H 3.039 0.958 1.558; H 2.752 1.151 -0.179; H 1.081 -2.138 1.781; H 2.049 -0.989 2.719; H 2.837 -2.066 1.553; C -2.370 -1.813 -0.081; N -0.934 -1.701 -0.215; C -0.317 -2.951 -0.589; H -2.634 -2.567 0.673; H -2.840 -2.112 -1.027; H -2.803 -0.863 0.233; H 0.765 -2.836 -0.673; H -0.519 -3.732 0.158; H -0.697 -3.312 -1.553"}}, {"species": "NMe2", "name": "dimethylaminyl radical", "formula": "C2H6N", "smiles": "C[N]C", "spin": "doublet", "⟨S²⟩_in_ωB97M-V": 0.754}], "notes_on_the_results": {"doubts": ["ωB97M-V's reaction energy is 32 kJ/mol below CCSD(T)'s 243 (both electronic), so the main value is unsure."]}, "run_times": ["search over shapes, conformers and spins, with the learned potential OrbMol-v2, 3 runs (9 to 38 atoms): 11 to 754 s each on 4 vCPUs (AMD EPYC).", "PBE0-D3(BJ) relaxations and vibrations, in the DFT code, 2 runs (29 to 38 atoms): 841 to 904 s each on 16 vCPUs (AMD EPYC).", "single points in four functionals, with PBE0's charges and bond orders, in the DFT code, 2 runs (29 to 38 atoms): 308 to 351 s each on 16 vCPUs (AMD EPYC).", "PBE0-D3(BJ) relaxations and vibrations, in the DFT code (9 atoms): 16 s on 4 vCPUs (AMD EPYC).", "single points in four functionals, with PBE0's charges and bond orders, in the DFT code (9 atoms): 31 s on 4 vCPUs (AMD EPYC).", "PBE0 single points without and with spin–orbit coupling, in the DFT code (38 atoms): 54 s on 16 vCPUs (AMD EPYC).", "CCSD(T) in a triple-zeta basis, and MP2 in a quadruple-zeta one, in the DFT code, 2 runs (29 to 38 atoms): 159 to 185 s each on one H200.", "PBE0 single points without and with spin–orbit coupling, in the DFT code (29 atoms): 249 s on 8 vCPUs (AMD EPYC).", "PBE0 single points without and with spin–orbit coupling, in the DFT code (9 atoms): 23 s on 4 vCPUs (AMD EPYC).", "CCSD(T) in a triple-zeta basis, and MP2 in a quadruple-zeta one, in the DFT code (9 atoms): 28 s on 8 vCPUs (AMD EPYC).", "PBE0-D3(BJ) single points of the two unrelaxed fragments, in the DFT code (29 atoms): 28 s on 16 vCPUs (AMD EPYC)."]}